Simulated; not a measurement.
{"formula": "NiPtSi2", "space_group": "P2_1/m", "property": "optical response and colour of a metal", "method": {"name": "r²SCAN", "program": "dft", "known_error": "In our tests on 21 metals, its reflectance near 633 nm missed the measured one by 4 percentage points in the median, but by 19 to 28 in copper, TiN and AuAl₂, and in an earlier test by 38 in VN."}, "notes": ["The spectrum is that of independent particles, without local fields or spin–orbit coupling. The free electrons' damping isn't calculated, but taken as 0.1 eV. The transitions between bands are smeared by 0.1 eV, and their lifetimes, which would smooth peaks and dips, are left out.", "A reflectance is a flat surface's at normal incidence, and the colour is that of its mirror reflection in daylight. They and ε are means over polarisations. The film is free-standing and has that mean ε, and the sunlight is AM1.5G. The sphere is far smaller than the wavelength, and a value for a range is a mean over photon energy.", "The lowest plasmon is taken as the first energy at which ε₁ rises through zero with an ε₂ under 2, or under 5 if that zero is sharp. The strongest peak of energy loss can lie far higher. Over 8 eV ε₁ often grazes zero, so the plasmon can be many eV wide, and another zero could have counted. Its energy hasn't been tested against measurement."], "values": {"unscreened_plasma_energy_of_free_electrons_eV": 4.72, "least_unscreened_plasma_energy_over_polarisations_eV": 4.16, "polarisation_of_plasmon_and_onset": "in the direction in which the crystal conducts best", "lowest_plasmon_eV": 20.48, "interband_onset_eV": null, "reflectance_percent": {"450 nm": 46, "550 nm": 45, "633 nm": 45, "650 nm": 45}, "permittivity_at_633_nm": {"ε1": 6.6, "ε2": 16}, "interband_ε2": {"0.5 eV": 26, "0.75 eV": 26, "1 eV": 16, "1.25 eV": 13, "1.5 eV": 14, "2 eV": 15, "3 eV": 15, "5 eV": 12}, "colour_CIELAB": {"L*": 73, "a*": 0, "b*": -1, "C*": 1}, "sunlight_absorbed_by_an_opaque_piece_percent": 50, "daylight_through_a_10_nm_film_percent": 28, "width_of_hyperbolic_range_eV": 0.0, "absorption_of_a_small_sphere_in_water_um2_per_um3": {"400 to 700 nm": 12, "700 to 1350 nm": 7.3}, "mean_interband_ε2_from_800_to_2500_nm": 19}, "structure": {"cell": {"a": 5.298, "b": 3.489, "c": 5.858, "beta": 90.32}, "sites": [["Ni", "2e", 0.0045, 0.25, 0.3078], ["Pt", "2e", 0.5011, 0.25, 0.1994], ["Si", "2e", 0.1608, 0.25, 0.918], ["Si", "2e", 0.7023, 0.25, 0.5812]], "relaxed_in": "r²SCAN", "starting_structure": "an ordered model of a disordered alloy, made by putting other elements into a structure from the Materials Project or the Crystallography Open Database and relaxing it with the learned potential PET-OMat"}, "ground_state": {"method": "r²SCAN", "program": "dft", "energy_above_hull_meV_per_atom": 0, "magnetic_order": "none"}, "notes_on_the_results": {"notes": ["The free electrons' plasma energy is 4.72 eV (5.2 along b, 4.8 along a and 4.2 along c). The plasmon is given for light polarised in the direction in which the crystal conducts best. That polarisation's ε₁ first rises through zero at 1.34 eV, but with an ε₂ of 16 that is too damped to count as a plasmon. The lowest zero that is sharp, or has little loss, is the plasmon at 20.48 eV.", "Up to 8 eV, the mean ε₂ of the transitions between bands has a local peak of 16 at 1.8 eV. For light polarised in the direction in which the crystal conducts best, the ε₂ of the transitions between bands is already over 1 at 0.3 eV, the lowest energy that is looked at, so no onset is given. A clear window, in which it stays under 1 just above the plasmon, is looked for only where the plasmon lies under 5 eV.", "At 633 nm, depending on the polarisation, the reflectance runs from 40 to 49%, a contrast of 9 points.", "Between 0.5 and 5 eV, a small sphere of it in water absorbs with its most prominent peak at 1.26 eV, where its cross-section for each volume is 8.5 μm² per μm³ and ε is 2.3 + 11i for the polarisation that absorbs most. By 5 eV that cross-section has risen further, to 42. The sphere's plasmon needs ε₁ near −3.5 and a small ε₂.", "From 5.37 eV to 5.72 eV, ε₁ is negative for one polarisation and positive for another, and that is the widest of several such stretches. But to count as hyperbolic it has to be larger in size than ε₂ in both, and no such range is 0.05 eV wide. Within that stretch it comes nearest at 5.56 eV, where ε is −1.3 + 11i at 40° from c and 0.92 + 11i at 39° from a."]}, "run_times": {"this_property": ["r²SCAN single point with independent-particle optics (8 atoms, 512 k-points, 55 empty bands): 13 min on 4 vCPUs (AMD EPYC)."]}}